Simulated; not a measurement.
{"formula": "Ba4N2ClF", "space_group": "R-3m", "property": "orbital make-up of the electronic states", "method": {"name": "r²SCAN+rVV10, with Löwdin's projections of the states", "program": "our DFT code", "known_error": "In our tests on 61 crystals, our DFT code and VASP agreed within 0.05 eV on a centre and 1 point on a share nine times in ten, but another choice of orbitals often changes a share by 10 to 60% of itself, and typically moves a centre by 0.1 eV, or by 0.3 for an early metal's d and 0.7 for a metal's p."}, "notes": ["Our DFT code projects the states on free atoms' orbitals, made orthogonal by Löwdin's method, and our own script averages over energy, so counts and shares are approximate.", "A shell's centre is the mean energy of the middle 80% of its filled states, over all its element's atoms, and its marks are the means around their 10% and 90% points. Its count includes its share of the bonds, so a formally empty shell has one too.", "What a shell has below the lowest energy that is counted, as in the 2s bands of N, O and F, is left out, so its count can be short.", "Energies are from the valence-band top, and states are counted down to −12 eV, or −17 for Ba 5p. A shell may have gaps between its marks, so its centre is a mean and needn't be a level. Weight in a distant band can pull a mark far out, and the centre too.", "The shares of the highest filled and the lowest empty state are means over any states that are degenerate with them. Those within 0.3 eV can differ, since a flatter band nearby can outweigh that state.", "The rest of the states lies in shells that aren't named, such as most elements' outer s, or in no orbital, as between the atoms. Most metals' empty p shells aren't projected on, so their neighbours' counts and shares take in part of that weight.", "The empty d shell of Ba is projected on for the shares, and not for the counts.", "The d shell of Ba is wide enough to take in part of the neighbours' states, so its weight in the filled states can be too high.", "These states are calculated without spin–orbit coupling, which would split Ba 5p.", "The remaining notes are on the crystal's structure and ground state.", "The gap in r²SCAN+rVV10 is typically 20 to 30% too narrow, by our tests."], "values": {"filled_shells": {"Ba 5p": {"electrons_per_atom": 5.9, "centre_eV": -12.51, "lower_mark_eV": -13.6, "upper_mark_eV": -11.5}, "N 2p": {"electrons_per_atom": 4.7, "centre_eV": -0.43, "lower_mark_eV": -0.8, "upper_mark_eV": -0.1}, "Cl 3p": {"electrons_per_atom": 5.7, "centre_eV": -4.63, "lower_mark_eV": -5.0, "upper_mark_eV": -4.2}, "F 2p": {"electrons_per_atom": 5.7, "centre_eV": -5.74, "lower_mark_eV": -5.8, "upper_mark_eV": -5.7}}, "shares_within_0.3_eV_of_the_valence_band_top_percent": {"N 2p": 71, "Ba 5d": 20, "Cl 3p": 1, "the rest": 8}, "shares_within_0.3_eV_of_the_conduction_band_bottom_percent": {"Ba 5d": 97, "N 2p": 1, "the rest": 2}, "shares_of_the_highest_filled_state_percent": {"N 2p": 74, "Ba 5d": 16, "Cl 3p": 2, "F 2p": 1, "the rest": 7}, "shares_of_the_lowest_empty_state_percent": {"Ba 5d": 98, "the rest": 2}}, "structure": {"cell": {"a": 4.025, "c": 42.43}, "sites": [["Ba", "6c", 0, 0, 0.1253], ["Ba", "6c", 0, 0, 0.3886], ["N", "6c", 0, 0, 0.2431], ["Cl", "3a", 0, 0, 0], ["F", "3b", 0, 0, 0.5]], "relaxed_in": "r²SCAN+rVV10", "starting_structure": "a calculated one, made by putting other elements into a structure from the Materials Project or the Crystallography Open Database and relaxing it with the learned potential PET-OMat"}, "ground_state": {"method": "r²SCAN+rVV10", "program": "our DFT code", "energy_above_hull_meV_per_atom": 2, "magnetic_order": "none"}, "notes_on_the_results": {"notes": ["The highest energy at which Ba 5p holds most of the states is −12.00 eV, and the next band begins 1.50 eV above that."]}, "run_times": {"this_property": ["Our DFT code, r²SCAN+rVV10 single point with density of states, 2 runs (8 atoms, 7×7×7 k-mesh, 16×16×16 k-mesh for the density of states): 28 to 41 s each on 16 vCPUs.", "Of these, the runs added for the analysis of the shells (methods run: r²SCAN+rVV10) used 7.5 vCPU-minutes.", "Of these, the runs added for the analysis of the band edges (methods run: r²SCAN+rVV10) used 11 vCPU-minutes.", "A calculation may also rest on runs that weren't added for it."]}}